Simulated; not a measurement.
{"formula": "ThPtH", "space_group": "P2_1/m", "property": "Bader charges", "method": {"name": "r²SCAN, with Bader's analysis of the density", "program": "our DFT code", "known_error": "In our tests on over 100 crystals, our DFT code's and VASP's mean charges of an element differed by 0.01 e in the median, and by about 0.3 e at most, in perchlorates, where our DFT code's match a calculation with all the electrons."}, "notes": ["A Bader charge is not an oxidation state: in a salt it's usually smaller, and in an alloy it also counts how the atoms share the space.", "Our own script averages the atoms' charges, and gives any maximum of the density on a bond between two like atoms of a non-metal or metalloid to those atoms.", "Electrons between the atoms, as in an electride, count as an atom's unless the density has a maximum there.", "The values leave out spin–orbit coupling."], "values": {"mean_charges_e": {"Th": 2.02, "Pt": -1.36, "H": -0.66}, "mean_basin_volumes_Å3": {"Th": 20.3, "Pt": 24.9, "H": 6.8}}, "structure": {"cell": {"a": 3.873, "b": 4.014, "c": 6.856, "beta": 102.46}, "sites": [["Th", "2e", 0.1693, 0.25, 0.2926], ["Pt", "2e", 0.3883, 0.25, 0.8594], ["H", "2e", 0.7465, 0.25, 0.5029]], "relaxed_in": "r²SCAN", "starting_structure": "a calculated one from the Alexandria database"}, "ground_state": {"method": "r²SCAN", "program": "our DFT code", "energy_above_hull_meV_per_atom": 0, "magnetic_order": "none"}, "run_times": {"this_property": ["Our DFT code, r²SCAN single point with Bader charges (6 atoms, 792 k-points): 34 s on 4 vCPUs (Intel Xeon)."]}}